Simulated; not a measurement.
{"formula": "Y3InC", "space_group": "Pm-3m", "property": "vacancy", "of": {"defect": "C vacancy", "charge": 0}, "method": {"name": "r²SCAN supercell, relaxed in a fixed cell", "program": "dft", "known_error": "In 25 pure metals the vacancy's energy was 0.3 eV from the measured one on average and up to 1.1 eV off; no alloy or metallic compound was checked, and of magnetic compounds only two oxides, whose O vacancies were 0.3 and 0.9 eV too high."}, "notes": ["It is in a supercell of 50 atoms that repeats every 11.0 Å.", "Its cell was run without spin, so no moment was looked for. The defect shifts the Fermi level of so small a cell, so the energy can lie 0.5 eV above a lone defect's.", "In the compound the chemical potential of C is at most its element's, and wherever it is lower, the vacancy costs less by as much."], "caution": "The crystal's structure or ground state is in some doubt; see the notes after the results.", "values": {"formation_energy_with_its_atom_put_in_its_element_eV": 1.65, "the_same_with_no_atom_moved_eV": 1.97, "element_as": "graphite (space group P6_3/mmc)", "change_of_net_moment_muB": null}, "structure": {"cell": {"a": 4.919}, "sites": [["Y", "3c", 0, 0.5, 0.5], ["In", "1a", 0, 0, 0], ["C", "1b", 0.5, 0.5, 0.5]], "relaxed_in": "r²SCAN", "starting_structure": "a calculated one from the Materials Project"}, "ground_state": {"method": "r²SCAN", "program": "dft", "energy_above_hull_meV_per_atom": 0, "magnetic_order": "none"}, "notes_on_the_results": {"notes": ["Relaxing moves the nearest atoms: 6 Y by 0.08 Å outwards.", "A learned potential (PET-OMat) gave DFT its first guess, and found no other low minimum by pushing the atoms around this vacancy.", "The remaining notes are on the crystal's structure and ground state.", "The ground state's bands, in r²SCAN, touch or overlap only slightly, and that functional can close a real gap."]}, "run_times": {"this_property": ["The learned potential PET-OMat, relaxations of a supercell with a vacancy (49 atoms, 1 defect position): 26 s on 16 vCPUs (AMD EPYC).", "r²SCAN relaxation in a fixed cell, 2 runs (18 k-points, 4 steps): 41 s (50 atoms) and 46 s (49 atoms) on 16 vCPUs (Intel Xeon).", "r²SCAN single point, 2 runs (5 atoms): 10 s (180 k-points) and 29 s (1,440 k-points) on 4 vCPUs (Intel Xeon).", "r²SCAN single point, 2 runs (49 atoms): 34 s (18 k-points) and 2.5 min (144 k-points) on 16 vCPUs (Intel Xeon).", "Together these used 82 vCPU-minutes.", "Its runs, timed or not, include those on the perfect crystal, but not any shared ones behind its element's energy."]}}